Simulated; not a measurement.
{"formula": "Mg6PdIn2", "space_group": "P-62m", "property": "relaxed structure and formation energy", "method": {"name": "r²SCAN", "program": "dft", "known_error": "On alloys and other crystals with few anions or none in our tests, it missed measured formation enthalpies by 0.05 eV per atom and volumes by 1.5% on average. Its competing phases and elements may have used one too. Put on one zero, their energies agreed within 0.13 meV per atom in nine of ten, but about one magnetic run in fifty ended in another state."}, "notes": ["A learned potential took the relaxation's first steps, and DFT finished it. No distortion of lower symmetry was looked for, except any that an order of spins or orbitals brings, so the crystal may be unstable against one.", "The hull is built from a list of measured and predicted phases of these elements, in the same method. Most of those were relaxed by a learned potential and then loosely by DFT, which in a few left the potential's cell as it was.", "In our tests the cohesive energies of 22 transition metals missed by 0.4 eV per atom on average, and a compound carries its elements' errors in proportion.", "The states at the Fermi level are averaged over about 0.1 eV.", "A label such as Mg1 counts that element's sites, in the structure's order.", "The formation energy is relative to hcp Mg, fcc Pd (ferromagnetic in r²SCAN, unlike the real metal; the moments lower that metal by about 10 meV per Pd atom) and tetragonal In.", "Our list of phases has no other structure of this formula, so none was compared."], "values": {"formation_energy_eV_per_atom": -0.283, "energy_above_hull_meV_per_atom": 0, "cohesive_energy_eV_per_atom": 2.41, "band_gap_eV": 0.0, "states_at_fermi_level_per_eV_per_atom": 0.39, "unenhanced_sommerfeld_coefficient_mJ_per_K2_per_mol_of_atoms": 0.91, "density_g_per_cm3": 4.22, "volume_Å3_per_atom": 21.07, "magnetic_order": "none", "dimensions_of_bonding": 3, "is_polar": false, "nearest_neighbours_Å": {"Mg–Pd": 2.68, "Mg–In": 3.03}, "neighbours": {"Mg1": "1 Pd at 2.95 Å, 4 In at 3.07 Å and 8 Mg (4 at 3.12, 2 at 3.36 and 2 at 3.47 Å)", "Mg2": "2 Pd at 2.68 Å (78° apart), 2 In at 3.03 Å and 8 Mg (4 at 3.12, 2 at 3.36 and 2 at 3.47 Å)", "Pd": "9 Mg (6 at 2.68 and 3 at 2.95 Å)", "In": "9 Mg (3 at 3.03 and 6 at 3.07 Å) and 2 In at 3.36 Å"}, "shortest_distances_of_other_pairs_Å": {"Pd–Pd": 3.36}, "lowest_mixture_of_other_formulas": [{"formula": "Mg8PdIn2", "space_group": "I4/mmm", "share_of_atoms": 0.611, "formation_energy_eV_per_atom": -0.23, "structure_is_from": "Alexandria"}, {"formula": "Mg2PdIn", "space_group": "P4/mmm", "share_of_atoms": 0.222, "formation_energy_eV_per_atom": -0.461, "structure_is_from": "Alexandria"}, {"formula": "Mg2In", "space_group": "P-62m", "share_of_atoms": 0.167, "formation_energy_eV_per_atom": -0.13, "structure_is_from": "the Materials Project"}], "energy_above_that_mixture_meV_per_atom": -18}, "structure": {"cell": {"a": 8.068, "c": 3.365}, "sites": [["Mg", "3f", 0.3654, 0, 0], ["Mg", "3g", 0.741, 0, 0.5], ["Pd", "1a", 0, 0, 0], ["In", "2d", "1/3", "2/3", 0.5]], "relaxed_in": "r²SCAN", "before_relaxation": {"source": "a calculated one from the Open Quantum Materials Database", "space_group": "P-62m", "cell": {"a": 8.128, "c": 3.368}, "sites": [["Mg", "3f", 0.3621, 0, 0], ["Mg", "3g", 0.7399, 0, 0.5], ["Pd", "1a", 0, 0, 0], ["In", "2d", "1/3", "2/3", 0.5]]}}, "notes_on_the_results": {"notes": ["The relaxed crystal is itself among the listed phases, one from OQMD.", "No lower state came from starting with parallel or opposed spins."]}, "run_times": {"relaxation_and_ground_state": ["The learned potential PET-MAD, first guess at the structure, which DFT may not use (9 atoms): 16 s on 4 vCPUs (AMD EPYC).", "r²SCAN single point, 8 runs (9 atoms): from 8 s (300 k-points, light settings) to 21 s (275 k-points, spin-polarised, light settings) on 4 vCPUs (AMD EPYC), summing to 1.9 min.", "r²SCAN single point, 3 runs (18 atoms, spin-polarised, light settings): from 16 s (150 k-points) to 34 s (198 k-points) on 16 vCPUs (AMD EPYC), summing to 66 s.", "r²SCAN relaxation (9 atoms, 275 k-points, 4 steps): 16 s on 4 vCPUs (AMD EPYC).", "r²SCAN relaxation (9 atoms, 540 k-points, 5 steps): 13 s on 16 vCPUs (AMD EPYC).", "r²SCAN single point with band energies (9 atoms, 300 k-points, bands at 118 k-points): 12 s on 16 vCPUs (AMD EPYC).", "Together these used 34 vCPU-minutes."]}}